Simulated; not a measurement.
{"formula": "MgHg2Te3", "space_group": "Cmc2_1", "property": "refractive index and optical absorption", "method": {"name": "r²SCAN+rVV10 by independent particles, moved to HSE06's gap, without excitons, local fields, phonons or spin–orbit coupling", "program": "dft", "known_error": "In our tests on 54 crystals with direct gaps over 1.2 eV, it missed the refractive index measured below the gap by 3% on average, while Abbe numbers were about a quarter too high, and absorption near the edge was often only half the measured."}, "notes": ["If p, d or f levels of Hg and Te form a band edge, spin–orbit coupling mixes them, which can shrink the spread between polarisations.", "The onsets share the error of HSE06's gap. In our tests on 150 semiconductors to which it gave 1 to 4 eV, HSE06 missed the measured gap by 0.3 eV on average, and was up to about 1 eV too narrow in ionic ones.", "The remaining notes are on the crystal's structure and ground state.", "Without spin–orbit coupling, a narrow gap in r²SCAN+rVV10 of a compound of Sb, Te, Hg or Tl can be too wide as well as too narrow.", "With spin–orbit coupling a gap in r²SCAN+rVV10 is usually too narrow, so it needn't be nearer the real one than the gap without."], "caution": "Some of these results are doubtful; see the notes after them.", "structure": {"cell": {"a": 13.738, "b": 7.936, "c": 7.547}, "sites": [["Mg", "4a", 0, 0.1654, 0], ["Hg", "8b", 0.167, 0.3314, 0.4991], ["Te", "4a", 0, 0.1616, 0.3684], ["Te", "8b", 0.1642, 0.3326, 0.8743]], "relaxed_in": "r²SCAN+rVV10", "starting_structure": "a calculated one from the Open Quantum Materials Database"}, "values": {"refractive_index_at_long_wavelengths": 2.9, "electronic_permittivity": 8.4, "refractive_index_at_589_nm": 3.27, "refractive_index_at_589_nm_by_polarisation": {"along a": 3.25, "along b": 3.27, "along c": 3.29}, "birefringence_at_long_wavelengths": 0.016, "birefringence_at_589_nm": 0.035, "abbe_number": null, "onset_of_direct_absorption_at_1_per_μm_eV": 1.18, "onset_above_band_gap_eV": 0.06, "onset_of_direct_absorption_at_10_per_μm_eV": 2.37, "direct_absorption_at_589_nm_per_μm": 7.4, "efficiency_of_an_ideal_solar_cell_0.5_μm_thick_by_direct_absorption_percent": 31.0}, "ground_state": {"method": "r²SCAN+rVV10", "program": "dft", "energy_above_hull_meV_per_atom": 18, "magnetic_order": "none"}, "notes_on_the_results": {"notes": ["Every transition is moved up by 0.37 eV, which makes the least direct gap 1.12 eV, as in HSE06. That is also its band gap.", "The transition across r²SCAN+rVV10's least direct gap, at Γ, is allowed: its Kane energy 2|p|²/m is 6.33 eV, as a mean over polarisations (9.4 along a, 9.6 along b and 0.00 along c). That is summed over the 2 transitions within about 0.03 eV of the lowest. Another strong transition lies only 0.10 eV higher, and isn't counted.", "Some polarisation reaches 1 per μm at 1.15 eV, and at 1.24 eV all of them do, a spread of 0.09 eV. By axis, it is first reached at 1.16 eV along a, 1.15 eV along b and 1.24 eV along c.", "Up to 8 eV, the mean ε₂, smoothed, has peaks of 11 at 3.6 eV and 11 at 5.9 eV.", "Light of 589 nm lies above the direct gap, so the index there is the real part of a complex one, which we haven't tested and which can change fast with the wavelength. The mean index rises by 0.4182 from 656 to 486 nm, for an Abbe number of 5.4, which doesn't count, since the crystal absorbs at or near those wavelengths.", "Sunlight (AM1.5G) offers 43.8 mA/cm² above the band gap of 1.12 eV, of which a film 500 nm thick on a mirror, with no reflection at its front, absorbs 40.7. With only the radiative loss of a perfect absorber with that gap, a film's efficiency would be 31.0%.", "Spin–orbit coupling, which is left out, narrows the least direct gap by 0.29 eV, and may move the onsets by as much. The absorption at 589 nm could then be much stronger."]}, "run_times": {"this_property": ["HSE06 single point with band energies (12 atoms, 36 k-points, bands at 1 k-point): 60 s on 16 vCPUs (AMD EPYC).", "r²SCAN+rVV10 single point with independent-particle optics, 2 runs (12 atoms, 96 k-points): 72 s (1 k-point for the optics, 21 empty bands) and 14 min (71 empty bands) on 4 vCPUs (AMD EPYC).", "Together these used 77 vCPU-minutes."]}}